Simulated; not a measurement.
{"formula": "Sr4P2Te", "space_group": "Fd-3m", "property": "band gap", "method": {"name": "HSE06, without phonons or spin–orbit coupling, but for the values that name the coupling", "program": "dft", "known_error": "In our tests on 150 semiconductors to which it gave 1 to 4 eV, HSE06 missed the measured gap by 0.3 eV on average, and was up to about 1 eV too narrow in ionic ones."}, "notes": ["The change that spin–orbit coupling makes to the gap is from HSE06 made self-consistent with it."], "values": {"band_gap_eV": 2.09, "gap_type": "direct", "valence_top_at": "Γ", "conduction_bottom_at": "Γ", "least_direct_gap_eV": 2.09, "band_gap_with_spin_orbit_eV": 2.08, "least_direct_gap_with_spin_orbit_eV": 2.08}, "structure": {"origin_choice": 2, "cell": {"a": 13.007}, "sites": [["Sr", "32e", 0.2322, 0.2322, 0.2322], ["P", "16c", 0, 0, 0], ["Te", "8b", 0.375, 0.375, 0.375]], "relaxed_in": "r²SCAN+rVV10", "starting_structure": "a calculated one from the Alexandria database"}, "ground_state": {"method": "r²SCAN+rVV10", "program": "dft", "energy_above_hull_meV_per_atom": 77, "band_gap_eV": 1.66, "band_gap_with_spin_orbit_eV": 1.66, "magnetic_order": "none"}, "notes_on_the_results": {"notes": ["The valence bands are as high at L, to within 0.01 eV.", "The remaining notes are on the crystal's structure and ground state.", "The crystal's relaxation began in space group I4_1/amd with 14 atoms in the primitive cell, and ended within 0.03 Å of the higher symmetry of space group Fd-3m."]}, "run_times": {"this_property": ["HSE06 single point with band energies (14 atoms, 16 k-points, bands at 2 k-points): 50 s on 16 vCPUs (AMD EPYC).", "HSE06 single point (14 atoms, 2×2×2 k-mesh): 9 s on 16 vCPUs (AMD EPYC).", "HSE06+SOC single point (14 atoms, 2×2×2 k-mesh): 39 s on 16 vCPUs (AMD EPYC).", "Together these used 26 vCPU-minutes."]}}